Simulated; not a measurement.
{"formula": "SrNi3(CO3)4", "space_group": "R32", "property": "Bader charges", "method": {"name": "r²SCAN+U (U = 2.4 eV on Ni), with Bader's analysis of the density", "program": "our DFT code", "known_error": "In our tests on over 100 crystals, our DFT code's and VASP's mean charges of an element differed by 0.01 e in the median, and by about 0.3 e at most, in perchlorates, where our DFT code's match a calculation with all the electrons."}, "notes": ["A Bader charge is not an oxidation state: in a salt it's usually smaller, and in an alloy it also counts how the atoms share the space.", "Our own script averages the atoms' charges, and gives any maximum of the density on a bond between two like atoms of a non-metal or metalloid to those atoms.", "The remaining notes are on the crystal's structure and ground state.", "In our tests on oxides of divalent Mn or Ni, the gap in r²SCAN with a U was mostly too narrow, by up to 1.8 eV.", "r²SCAN+U can choose the wrong magnetic order, or give one to a crystal that really has none."], "caution": "The crystal's structure or ground state is in some doubt; see the notes after the results.", "structure": {"cell": {"a": 9.537, "c": 7.835}, "sites": [["Sr", "3a", 0, 0, 0], ["Ni", "9d", 0.5462, 0, 0], ["C", "3b", 0, 0, 0.5], ["C", "9e", 0.4515, 0, 0.5], ["O", "9e", 0.588, 0, 0.5], ["O", "9e", 0.8648, 0, 0.5], ["O", "18f", 0.0123, 0.2118, 0.1899]], "relaxed_in": "r²SCAN+U (U = 2.4 eV on Ni)", "starting_structure": "a calculated one from the Alexandria database"}, "values": {"mean_charges_e": {"Sr": 1.68, "Ni": 1.44, "C": 2.38, "O": -1.29}, "mean_basin_volumes_Å3": {"Sr": 15.7, "Ni": 9.0, "C": 2.9, "O": 12.6}}, "ground_state": {"method": "r²SCAN+U", "program": "our DFT code", "energy_above_hull_meV_per_atom": 37, "magnetic_order": "ferrimagnetic", "kind_of_order_is_decided_in_this_method": false}, "notes_on_the_results": {"notes": ["The remaining notes are on the crystal's structure and ground state.", "The magnetic order is undecided, since the lowest states are too close to rank with confidence.", "The gap depends on the order: in r²SCAN+U and on the same k-points, another state, with opposed spins and no net moment, has a gap that is 0.06 eV wider."]}, "run_times": {"this_property": ["Our DFT code, r²SCAN+U single point with Bader charges (20 atoms, 6×6×6 k-mesh, spin-polarised): 68 s on 16 vCPUs (AMD EPYC)."]}}